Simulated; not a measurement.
{"formula": "CsFeTi2O6", "space_group": "C2/c", "property": "effective masses", "method": {"name": "r²SCAN+U without spin–orbit coupling or phonons, as the bare bands' conductivity masses, averaged over each edge's carriers at 300 K", "program": "The DFT code and BoltzTraP2 26.3.1"}, "notes": ["A carrier's mass is the harmonic mean over directions.", "The distance to the next band is the least at one k-point, among the states within 0.1 eV of the edge.", "The masses are averaged over magnetic domains.", "The moments are held in their order, which a real crystal may have lost at 300 K. Another order, even of nearly the same energy, can halve or double a heavy mass.", "These masses can depend strongly on the U, and with the same U two codes differed by a quarter in one of our tests. Real carriers in such a crystal may hop as small polarons, which are left out.", "The remaining notes are on the crystal's structure and ground state.", "In our tests on oxides, the gap in r²SCAN with a U missed measured ones by 0.5 eV on average, and was about as often too wide as too narrow.", "r²SCAN+U can choose the wrong magnetic order, or give one to a crystal that really has none."], "caution": "Some of these results are doubtful; see the notes after them.", "values": {"electron_mass_mₑ": 3.3, "electron_masses_by_direction_mₑ": {"along b": 2.3, "at 6° from [10−1]": 3.7, "at 16° from [101]": 5.3}, "electron_density_of_states_mass_mₑ": 3.0, "effective_density_of_conduction_states_at_300_K_per_cm3": 1.3e+20, "distance_to_the_next_conduction_band_of_its_spin_eV": 0.02, "hole_mass_mₑ": 14, "hole_masses_by_direction_mₑ": {"along b": 9.7, "at 6° from a": 13, "at 6° from the normal to the ab plane": 31}, "hole_density_of_states_mass_mₑ": 11, "effective_density_of_valence_states_at_300_K_per_cm3": 9.2e+20, "distance_to_the_next_valence_band_of_its_spin_eV": 0.0}, "structure": {"cell": {"a": 9.045, "b": 12.47, "c": 6.255, "beta": 109.05}, "sites": [["Cs", "4e", 0, 0.1005, 0.25], ["Fe", "4e", 0, 0.7844, 0.25], ["Ti", "8f", 0.1355, 0.4217, 0.1385], ["O", "8f", 0.0475, 0.2978, 0.0104], ["O", "8f", 0.1231, 0.4721, 0.4262], ["O", "8f", 0.1608, 0.1164, 0.7672]], "relaxed_in": "r²SCAN+U (U = 2.5 eV on Fe and 1.4 eV on Ti)", "starting_structure": "a calculated one from the Alexandria database"}, "ground_state": {"method": "r²SCAN+U", "program": "dft", "energy_above_hull_meV_per_atom": 89, "magnetic_order": "antiferromagnetic"}, "notes_on_the_results": {"notes": ["The magnetic cell is twice as large as the crystal's primitive cell. That folds the bands, so the next band can be the same one, brought from another wavevector."], "on_the_method": {"known_error": "We have no test on magnets or on bands as narrow as its electrons' and holes', whose masses depend strongly on the functional and the U, and whose real carriers often hop as small polarons."}}, "run_times": {"this_property": ["r²SCAN+U single point with band energies, 9 runs (40 atoms, 72 k-points, spin-polarised): from 80 s (bands at 1 k-point) to 6.5 min (bands at 148 k-points) on 16 vCPUs (Intel Xeon), summing to 31 min.", "BoltzTraP2, band interpolation and Boltzmann transport (40 atoms, 32 bands, 378 irreducible k-points): 9 s on 4 vCPUs (AMD EPYC).", "Together these used 8.4 vCPU-hours."]}}